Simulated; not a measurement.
{"formula": "YPd2Ag", "space_group": "P4/mmm", "property": "optical response and colour of a metal", "method": {"name": "r²SCAN", "program": "dft", "known_error": "In our tests on 21 metals, its reflectance near 633 nm missed the measured one by 4 percentage points in the median, but by 19 to 28 in copper, TiN and AuAl₂, and in an earlier test by 38 in VN."}, "notes": ["The spectrum is that of independent particles, without local fields or spin–orbit coupling. The free electrons' damping isn't calculated, but taken as 0.1 eV. The transitions between bands are smeared by 0.1 eV, and their lifetimes, which would smooth peaks and dips, are left out.", "A reflectance is a flat surface's at normal incidence, and the colour is that of its mirror reflection in daylight. They and ε are means over polarisations. The film is free-standing and has that mean ε, and the sunlight is AM1.5G. The sphere is far smaller than the wavelength, and a value for a range is a mean over photon energy. The dip is the lowest clear local minimum from 390 to 750 nm, and its place is only rough.", "r²SCAN puts the filled d bands of Ag too high, so any transitions from them begin too low, in a true metal by some tenths of an eV.", "The lowest plasmon is taken as the first energy at which ε₁ rises through zero with an ε₂ under 2, or under 5 if that zero is sharp. The strongest peak of energy loss can lie far higher. Over 8 eV ε₁ often grazes zero, so the plasmon can be many eV wide, and another zero could have counted. Its energy hasn't been tested against measurement."], "values": {"unscreened_plasma_energy_of_free_electrons_eV": 2.89, "least_unscreened_plasma_energy_over_polarisations_eV": 2.53, "polarisation_of_plasmon_and_onset": "across c", "lowest_plasmon_eV": 8.83, "interband_onset_eV": null, "reflectance_percent": {"450 nm": 53, "550 nm": 55, "633 nm": 56, "650 nm": 56}, "permittivity_at_633_nm": {"ε1": 0.5, "ε2": 23}, "dip_in_reflectance": {"wavelength_nm": 500, "reflectance_percent": 48}, "interband_ε2": {"0.5 eV": 22, "0.75 eV": 30, "1 eV": 34, "1.25 eV": 35, "1.5 eV": 32, "2 eV": 23, "3 eV": 15, "5 eV": 9.2}, "colour_CIELAB": {"L*": 78, "a*": 2, "b*": 3, "C*": 4}, "sunlight_absorbed_by_an_opaque_piece_percent": 44, "daylight_through_a_10_nm_film_percent": 23, "width_of_hyperbolic_range_eV": 0.0, "absorption_of_a_small_sphere_in_water_um2_per_um3": {"400 to 700 nm": 14, "700 to 1350 nm": 3.9}, "mean_interband_ε2_from_800_to_2500_nm": 32}, "structure": {"cell": {"a": 4.28, "c": 3.911}, "sites": [["Y", "1a", 0, 0, 0], ["Pd", "2e", 0, 0.5, 0.5], ["Ag", "1c", 0.5, 0.5, 0]], "relaxed_in": "r²SCAN", "starting_structure": "a calculated one from the Alexandria database"}, "ground_state": {"method": "r²SCAN", "program": "dft", "energy_above_hull_meV_per_atom": 34, "magnetic_order": "none"}, "notes_on_the_results": {"notes": ["The free electrons' plasma energy is 2.89 eV (3.0 across c and 2.5 along c). The plasmon is given for light polarised across c, where the crystal conducts best. That polarisation's ε₁ first rises through zero at 0.44 eV, but with an ε₂ of 37 that is too damped to count as a plasmon. The lowest zero that is sharp, or has little loss, is the plasmon at 8.83 eV.", "Up to 8 eV, the mean ε₂ of the transitions between bands has a local peak of 36 at 1.2 eV. For light polarised across c, the ε₂ of the transitions between bands is already over 1 at 0.3 eV, the lowest energy that is looked at, so no onset is given. A clear window, in which it stays under 1 just above the plasmon, is looked for only where the plasmon lies under 5 eV.", "At 633 nm, by axis, ε is −0.72 + 22i across c and 2.9 + 25i along c.", "The absorption of a small sphere of it in water has no strong, clear peak between 0.5 and 5 eV, but rises to 56 μm² per μm³ by 5 eV. The sphere's plasmon needs ε₁ near −3.5 and a small ε₂.", "From 2.32 eV to 3.52 eV, ε₁ is negative for one polarisation and positive for another, and that is the widest of several such stretches. But to count as hyperbolic it has to be larger in size than ε₂ in both, and no such range is 0.05 eV wide. Within that stretch it comes nearest at 3.15 eV, where ε is −3.1 + 14i across c and 4.0 + 18i along c."]}, "run_times": {"this_property": ["r²SCAN single point with independent-particle optics (4 atoms, 784 k-points, 392-point k-mesh for the optics, 70 bands, k·p interpolation between the k-points): 37 s on 4 vCPUs (AMD EPYC)."]}}